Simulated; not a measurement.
{"formula": "NiPSe3", "space_group": "C2/m", "property": "surface energy and band edges", "of": {"face": "(0 0 1)", "termination": "3 Se, with P at 0.49 Å beneath it as cut"}, "method": {"name": "r²SCAN+rVV10 on a slab, with HSE06 for the band edges that are marked so", "program": "dft", "known_error": "Magnets with a gap are untested, and on ten faces of other crystals ionisation energies were on average 0.8 eV too low in r²SCAN and 0.4 eV off in HSE06, and up to 1.7 and 1.1 too low."}, "notes": ["Those differ slightly, which adds to the error of any difference between the runs, and can by itself fail a check.", "The slab was started in the crystal's magnetic order, and no other was tried at the face.", "Layers, chains or molecules can stay where the learned potential left them, with forces under the limit, so the outer atoms' moves are unsure.", "The moments are sizes, for each element's outermost atoms, however deep those lie. Each is within a sphere whose radius is about 0.4 of its atom's shortest bond, so a change in that bond at the face changes the value by that alone.", "The cut breaks no bond between nearest neighbours.", "The slab's atoms weren't shaken in DFT, so any distortion that orders the orbitals at the face may have been missed. In our tests with a U on six faces whose ions have a choice of orbitals, shaking lowered two surface energies, by 12 and 23%.", "The slab is bare and stoichiometric. A learned potential (PET-OMat) chose its cut and starting positions, from which r²SCAN+rVV10 relaxed it, with its middle held. A reconstruction may have been missed.", "The remaining notes are on the crystal's structure and ground state.", "Without a U, the gap in r²SCAN+rVV10 of a compound with moments on an open d shell can be several times too narrow.", "r²SCAN+rVV10 can choose the wrong magnetic order, or give one to a crystal that really has none."], "structure": {"cell": {"a": 6.132, "b": 10.626, "c": 6.886, "beta": 106.75}, "sites": [["Ni", "4g", 0, 0.167, 0], ["P", "4i", 0.4456, 0, 0.8339], ["Se", "4i", 0.2284, 0, 0.2412], ["Se", "8j", 0.2465, 0.175, 0.7594]], "relaxed_in": "r²SCAN+rVV10", "starting_structure": "a calculated one from the Materials Project", "slab": {"atoms": 60, "thickness_A": 19.8, "surface_cell": {"a": 6.13, "b": 10.63, "gamma": 90.0}}}, "values": {"surface_energy_J_per_m2": 0.15, "cleavage_energy_meV_per_A2": 19.2, "ionisation_energy_eV": 5.67, "electron_affinity_eV": 4.44, "ionisation_energy_hse06_eV": 6.18, "electron_affinity_hse06_eV": 3.76, "gap_at_face_eV": 1.22, "tensile_surface_stress_averaged_over_directions_N_per_m": 0.0, "outer_atoms_move_out_from_slab_middle_A": {"Se": 0.02}, "moment_within_spheres_of_topmost_atoms_μB": {"Ni": 1.32}, "their_moment_within_spheres_in_the_crystal_μB": {"Ni": 1.32}}, "ground_state": {"method": "r²SCAN+rVV10", "program": "dft", "energy_above_hull_meV_per_atom": 0, "magnetic_order": "antiferromagnetic"}, "run_times": {"this_property": ["The learned potential PET-OMat, first guess at the structure, which DFT may not use (20 atoms): 15 s on 4 vCPUs (AMD EPYC).", "The learned potential PET-OMat, screening and relaxations of candidate slabs, 5 runs: from 9 s (at most 96 atoms) to 5.5 min (at most 96 atoms, 13 faces) on 16 vCPUs (AMD EPYC), summing to 13 min.", "r²SCAN+rVV10 relaxation in a fixed cell, 7 runs (spin-polarised, cell with vacuum): from 32 s (40 atoms, 6 k-points, 4 steps) to 21 min (120 atoms, 8 k-points, 12 steps) on 16 vCPUs (AMD EPYC), summing to 47 min.", "r²SCAN+rVV10 single point, 9 runs (spin-polarised): from 13 s (20 atoms, 32 k-points) to 7.8 min (100 atoms, 24 k-points, cell with vacuum) on 16 vCPUs (AMD EPYC), summing to 19 min.", "r²SCAN+rVV10 single point (140 atoms, 24 k-points, spin-polarised, cell with vacuum): 7.8 min on 32 vCPUs (AMD EPYC).", "r²SCAN+rVV10 single point with band energies, 3 runs (spin-polarised): from 14 s (20 atoms, 18 k-points, bands at 1 k-point) to 7.9 min (120 atoms, 10 k-points, bands at 11 k-points, cell with vacuum) on 16 vCPUs (AMD EPYC), summing to 11 min.", "r²SCAN+rVV10 single point with band energies (140 atoms, 24 k-points, bands at 14 k-points, spin-polarised, cell with vacuum): 8.5 min on 32 vCPUs (AMD EPYC).", "HSE06 single point with band energies (20 atoms, 18 k-points, bands at 6 k-points, spin-polarised): 60 s on 16 vCPUs (AMD EPYC 9R45).", "HSE06 single point (40 atoms, 4 k-points, spin-polarised, cell with vacuum): 78 min on 16 vCPUs (AMD EPYC).", "HSE06 single point (80 atoms, 3 k-points, spin-polarised, cell with vacuum): 1.7 h on 32 vCPUs (AMD EPYC).", "r²SCAN+rVV10 single point (20 atoms, 600 k-points, spin-polarised): 1.8 h on 16 vCPUs (AMD EPYC).", "HSE06 single point, with its SCF unconverged (80 atoms, 3 k-points, spin-polarised, cell with vacuum): 23 min on 32 vCPUs (AMD EPYC).", "Together these used 151 vCPU-hours.", "These runs were for 3 cuts of its faces together."]}}